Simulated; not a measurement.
{"formula": "InGaF4", "space_group": "C2/c", "property": "band gap under pressure", "method": {"name": "r²SCAN, from cells of slightly less and more volume with the shape and atoms relaxed, at 0 K", "program": "dft", "known_error": "In our tests of r²SCAN on nine mostly stiff crystals without moments, the gap's dE/d ln V was on average 1.0 eV from the measured one and its dE/dP 7 meV per GPa, though a soft crystal's error per GPa can be many times that."}, "notes": ["The remaining notes are on the crystal's structure and ground state.", "The gap of a halide in r²SCAN is typically 25 to 35% too narrow, by our tests."], "values": {"gap_slope_with_pressure_meV_per_GPa": -145, "gap_slope_with_log_volume_eV": 5.89, "least_direct_gap_slope_with_log_volume_eV": 5.89, "hydrostatic_bulk_modulus_GPa": 40.7}, "structure": {"cell": {"a": 13.333, "b": 5.036, "c": 5.349, "beta": 108.03}, "sites": [["In", "4e", 0, 0.2327, 0.25], ["Ga", "4c", 0.25, 0.25, 0], ["F", "8f", 0.1131, 0.3744, 0.9171], ["F", "8f", 0.2107, 0.0458, 0.6795]], "relaxed_in": "r²SCAN", "starting_structure": "a calculated one from the Open Quantum Materials Database"}, "ground_state": {"method": "r²SCAN", "program": "dft", "energy_above_hull_meV_per_atom": 0, "band_gap_eV": 2.32, "magnetic_order": "none"}, "notes_on_the_results": {"notes": ["With 2% less and more volume (steps of 0.02 in ln V), and the shape and atoms relaxed, the pressure changes by +0.86 and −0.77 GPa, which is a bulk modulus of 40.7 GPa. Each 1% of volume changes a by 0.25%, b by 0.36% and c by 0.33%, and the angles too.", "The r²SCAN gap changes by −120 meV when squeezed and by +116 meV when stretched, so dE/d ln V is 5.89 eV and dE/dP is −144.6 meV per GPa.", "The gap stays direct, so the least direct gap has nearly the same slope."]}, "run_times": {"this_property": ["r²SCAN relaxation in a fixed cell, 7 runs (12 atoms, 243 k-points): from 7 s (1 step) to 20 s (5 steps) on 16 vCPUs (AMD EPYC), summing to 97 s.", "r²SCAN single point with band energies, 3 runs (12 atoms, 60 k-points, bands at 66 k-points): 12 to 20 s each on 4 vCPUs (AMD EPYC), summing to 50 s.", "Together these used 29 vCPU-minutes."]}}